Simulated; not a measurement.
{"formula": "C9H15NOS", "space_group": "P-1", "property": "effective masses", "method": {"name": "r²SCAN+rVV10 without spin–orbit coupling or phonons, as the bare bands' conductivity masses, averaged over each edge's carriers at 300 K", "program": "The DFT code and BoltzTraP2 26.3.1"}, "notes": ["A carrier's mass is the harmonic mean over directions.", "The distance to the next band is the least at one k-point, among the states within 0.1 eV of the edge.", "Coordinates of k are in the reciprocal axes of the conventional cell.", "The remaining notes are on the crystal's structure and ground state.", "In a crystal of molecules, the gap in r²SCAN+rVV10 was typically 35 to 45% narrower than by G₀W₀ in our tests."], "caution": "Some of these results are doubtful; see the notes after them.", "structure": {"cell": {"a": 5.919, "b": 7.33, "c": 11.446, "alpha": 95.9, "beta": 104, "gamma": 106.15}, "sites": [["C", "2i", 0.0282, 0.22, 0.4545], ["C", "2i", 0.0539, 0.8136, 0.9005], ["C", "2i", 0.0632, 0.7872, 0.77], ["C", "2i", 0.1851, 0.7419, 0.5932], ["C", "2i", 0.2358, 0.7331, 0.9807], ["C", "2i", 0.2454, 0.7756, 0.1149], ["C", "2i", 0.2381, 0.747, 0.7214], ["C", "2i", 0.3472, 0.6911, 0.3137], ["C", "2i", 0.3786, 0.3016, 0.8097], ["H", "2i", 0.1121, 0.2141, 0.5483], ["H", "2i", 0.0586, 0.7431, 0.123], ["H", "2i", 0.1038, 0.9689, 0.936], ["H", "2i", 0.1548, 0.6552, 0.3126], ["H", "2i", 0.1807, 0.5766, 0.9494], ["H", "2i", 0.2426, 0.4097, 0.1266], ["H", "2i", 0.2994, 0.7089, 0.5388], ["H", "2i", 0.2706, 0.1509, 0.7676], ["H", "2i", 0.3007, 0.397, 0.7573], ["H", "2i", 0.3386, 0.9306, 0.1523], ["H", "2i", 0.3634, 0.3286, 0.9025], ["H", "2i", 0.4028, 0.7259, 0.776], ["H", "2i", 0.4173, 0.7947, 0.9681], ["H", "2i", 0.4283, 0.5975, 0.3663], ["H", "2i", 0.4427, 0.8427, 0.3593], ["O", "2i", 0.1894, 0.2678, 0.0922], ["N", "2i", 0.3644, 0.6577, 0.1887], ["S", "2i", 0.1657, 0.1786, 0.3432]], "relaxed_in": "r²SCAN+rVV10", "starting_structure": "a measured one from the Crystallography Open Database"}, "values": {"electron_mass_mₑ": 2.3, "electron_masses_by_direction_mₑ": {"at 27° from [1−10]": 1.4, "at 9° from [01−1]": 2.8, "at 11° from the normal to the bc plane": 4.0}, "electron_density_of_states_mass_mₑ": 2.3, "effective_density_of_conduction_states_at_300_K_per_cm3": 8.8e+19, "conduction_bottom_at": "zone-boundary point k = (0, 0.5, 0)", "distance_to_the_next_conduction_band_eV": 0.27, "hole_mass_mₑ": 3.7, "hole_masses_by_direction_mₑ": {"at 14° from [110]": 2.2, "at 15° from the normal to the ab plane": 4.2, "at 22° from a": 9.0}, "hole_density_of_states_mass_mₑ": 5.1, "effective_density_of_valence_states_at_300_K_per_cm3": 2.9e+20, "valence_top_at": "near k = (0.38, 0.06, −0.27)", "distance_to_the_next_valence_band_eV": 0.08}, "ground_state": {"method": "r²SCAN+rVV10", "program": "dft", "energy_above_hull_meV_per_atom": 153, "magnetic_order": "none"}, "notes_on_the_results": {"notes": ["The remaining notes are on the crystal's structure and ground state.", "Its volume ends 8% smaller than in the measured structure from which it began. The calculation leaves out thermal and zero-point expansion."], "on_the_method": {"known_error": "We have no test on crystals of molecules or on bands as narrow as its holes', whose masses depend strongly on the functional, and whose real carriers often hop as small polarons."}}, "run_times": {"this_property": ["r²SCAN+rVV10 single point with band energies, 6 runs (54 atoms, 24 k-points): from 7 s (bands at 1 k-point) to 37 s (bands at 320 k-points) on 16 vCPUs, summing to 1.9 min.", "BoltzTraP2, band interpolation and Boltzmann transport (54 atoms, 6 bands, 353 irreducible k-points): 6 s on 4 vCPUs (AMD EPYC).", "Together these used 32 vCPU-minutes."]}}